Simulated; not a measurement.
{"property": "capture of carriers at a defect's level", "host": "quartz-type GeO₂", "formula": "GeO2", "space_group": "P3_121", "defect": "Ti on a site of Ge", "symbol": "Ti_Ge", "level": "(+1/0)", "series": ["Capture at the levels of Ti_Ge in quartz-type GeO₂", "Capture at the (+1/0) level of Ti_Ge in quartz-type GeO₂, alone and with a neighbouring defect", "Capture at the (+1/0) level of defects on a site of Ge in quartz-type GeO₂", "Capture at the (+1/0) level of Ti on a cation's site, in several hosts"], "method": "Every value is calculated by DFT, and not measured, in our plane-wave PAW DFT code. Each is under its method's name: the screened hybrid HSE06; DD-r²SCAN, which is r²SCAN with a share of 1/ε∞ = 0.339 of unscreened exact exchange; the middle-range hybrid HISS; or plain r²SCAN, whose gap is too narrow. The cell has 126 sites, on r²SCAN's lattice, with one mean-value k-point and smooth cutoffs centred on 510 eV (HSE06 and HISS) and 540 eV (DD-r²SCAN and r²SCAN). Each charge's start came from a search of many sites, shapes and spins in r²SCAN and HSE06, on an earlier build. HSE06 relaxed those starts. To find two states that a downhill path joins, one charge's structure is then given the other charge and relaxed. Each method relaxed both states at those spins, and followed each along the line through the minima, with closed shells kept unpolarised. Lower electronic states were searched for at both minima's structures, and not at the other points. The points take a looser SCF tolerance than the default, which moved a test's energy by under 0.2 meV. Where the carrier leaves its orbital on the defect, the difference of the two curves is extended as a straight line. Levels have Kumagai and Oba's correction (Phys. Rev. B 89, 195205), and count from that method's own band edges. The ions beyond the cell are added, as a second vibration that a point charge displaces, to the relaxation energies, Huang–Rhys factors, light, barriers and cross-sections. Cross-sections follow Alkauskas, Yan and Van de Walle (Phys. Rev. B 90, 075202), on each method's anharmonic curves. All take HSE06's electron–phonon coupling with the bands within 26 meV of the edge, uncorrected for the cell's charge, and a point charge's Sommerfeld factor at HSE06's harmonic mean mass. That analysis is by our own code. There is no spin–orbit coupling, dispersion term, vibrational entropy or narrowing of the gap by vibrations.", "lab_check": {"result": "This kind missed most of the marks that were set before it was compared with measurements. Only its levels passed. The figures are HSE06's, mostly for Si, Ge and GaN, and no gate oxide or silicon nitride was checked.", "levels": "Passed in HSE06 and DD-r²SCAN, and missed in the other two. 55 of 57 were found, and missed by 0.13 eV on average (10% of the gap), and by up to 0.67. DD-r²SCAN's missed by 0.13, HISS's by 0.18 and r²SCAN's by 0.28. Differences within a host missed by 0.14 eV, which is 90% of their mean size, though those over 0.2 eV had the right sign in 93% of pairs. The only three in oxides (Ga₂O₃ and ZnO) were all about 0.4 eV too shallow (34 to 71% of their depth). HSE06's gaps of GaN and AlN are 8% too narrow, and the other hybrids' 5 to 16% too wide. Oxides' gaps may be further off.", "relaxation_energies": "Missed. 20 were too large by 0.17 eV on average (53% of the measured mean), as an offset and not a factor, and the other hybrids' were larger still. In GaN about 0.07 eV of that comes from how the measured ones are defined. Changes within a host were good to 28%, and those over 0.1 eV had the right sign in 96% of pairs. Ten phonon energies were 37% too low, largely as they leave out the ions beyond the cell.", "light": "Missed. All 16 energies were too low, by 0.45 eV on average (17%; DD-r²SCAN's missed by 12% and HISS's by 11%) and by up to 1.3 in ZnO, though changes over 0.2 eV within a host all had the right sign. Ten widths in GaN were within 11% on average, but their order was unreliable.", "cross_sections": "Missed badly. 30 of 44 got a value. The 16 that release under three times their relaxation energy were off by a median factor of 10, and by up to 10⁵. The other 14 were off by a median factor of about 6,000, and by up to 10¹⁰ or more, nearly all too low, as were all 7 at attractive centres.", "barriers": "Missed. The cross-sections' own had a value for only 11, which missed by 0.02 eV on average, or as much as their size. Of the 16 classical barriers on the curves, 8 were under 0.1 eV, and the rest were 0.12 to 2.3 eV. So a high barrier or a small cross-section here doesn't show that the real capture is slow."}, "known_error": "A random sample, of 69 levels of 25 defects, was repeated in HSE06 in a cell about twice as large, at one k-point. In gaps over 2 eV the levels moved by 0.3% of the gap on average, the relaxation energies by 1.5% of their mean and the barriers by 5% of theirs. In narrower gaps those were 1.3%, 7% and 27%, the last mostly in a few cases. Cross-sections typically moved under twofold, but at worst by over 10⁵ (in Ge). By the later, fuller set of those repeats, about one in nine distances between the minima, and one in seven Huang–Rhys factors, moved by 10% or more. Searching 26 crossings in all coordinates changed their barriers by about 20% of their mean, and lowered 5 by over 0.1 eV. In a small cell, VASP's HSE06 repeated 172 sums of the two relaxation energies to 0.3% of their mean in the wider gaps, and to 0.5% in the narrower. In one more it ended in another electronic state, and was 55% higher. A barrier that rests on an extended curve is rough. Searching 61 defects again, with three times the random moves, found a lower state at 7 of their 183 stable charges (4%).", "definitions": "Q is the mass-weighted distance along the straight line from the higher charge's minimum (x = 0) to the lower's (x = 1). A charge's relaxation energy is its energy at the other's structure above its own minimum. Its phonon energy is from the cell's curvature along Q about that minimum, and its Huang–Rhys factor counts the phonons in its relaxation. A barrier on the curves is the least classical energy at which the two states meet, with the carrier at its band's edge. Tunnelling or a crossing off the line can make a real activation energy far lower, and a repulsive centre's field adds to it. Marcus's is (released − λ)²/4λ, for the mean relaxation energy λ, where the two are within twofold. A capture is inverted if it releases more than the final charge's relaxation energy. Light's energies are vertical ones, between the level and that band's edge. They're given where they lie in the gap and both charges keep the carrier on the defect, and don't show that it glows. A width is at half height, for a Gaussian. It takes one vibration along the line for all those in the cell, and so is narrower than they would give wherever soft and stiff ones both take part. A cross-section is for direct capture by many phonons alone, into one final structure, and is the coefficient over √(3kT/m), with the density-of-states mass. It leaves out capture through excited or hydrogen-like states, other vibrations, Auger capture and light, so a real one can be far larger. The carrier is taken to be in its band, though many oxides trap holes by themselves. A host's atom between the sites, with an empty site beside it, has sometimes just swung aside by about 1 Å, with its bonds whole. A small v is a vacancy.", "notes_with_values_in_HSE06_unless_they_name_another_method": ["Some of these results are doubtful; see the notes after them."], "band_gap_eV": {"HSE06": 5.58, "DD-r²SCAN": 7.82, "HISS": 6.91, "r²SCAN": 4.22}, "level_above_valence_band_eV": {"HSE06": 0.26, "DD-r²SCAN": 1.49, "HISS": 0.86}, "distance_between_the_minima_u½Å": {"HSE06": 2.54, "DD-r²SCAN": 2.67, "HISS": 2.67}, "longest_move_of_an_atom_Å": {"HSE06": 0.18, "DD-r²SCAN": 0.19, "HISS": 0.19}, "part_of_each_relaxation_energy_from_ions_beyond_the_cell_eV": 0.29, "states": [{"charge": 1, "net_spin_μB": 1, "structure_in_HSE06": "One Ti lies on a 4-fold site of Ge, with 4 O at 1.76 to 1.99 Å.", "relaxation_is_a_rough_one_from_an_extended_curve_in": "HSE06", "relaxation_energy_eV": {"HSE06": 1.05, "DD-r²SCAN": 1.34, "HISS": 1.3}, "phonon_energy_meV": {"HSE06": 30, "DD-r²SCAN": 34, "HISS": 34}, "Huang_Rhys_factor": {"HSE06": 28.0, "DD-r²SCAN": 35.0, "HISS": 33.0}}, {"charge": 0, "net_spin_μB": 0, "structure_in_HSE06": "One Ti lies on a 4-fold site of Ge, with 4 O at 1.79 to 1.80 Å.", "relaxation_energy_eV": {"HSE06": 1.4, "DD-r²SCAN": 1.63, "HISS": 1.64}, "phonon_energy_meV": {"HSE06": 42, "DD-r²SCAN": 44, "HISS": 45}, "Huang_Rhys_factor": {"HSE06": 30.0, "DD-r²SCAN": 33.0, "HISS": 34.0}}], "electron_capture": {"reaction": "Ti_Ge(+1) + e⁻ → Ti_Ge(0)", "centre": "attractive", "energy_released_eV": {"HSE06": 5.32, "DD-r²SCAN": 6.33, "HISS": 6.05}, "barrier_on_the_curves_eV": {"DD-r²SCAN": "over 2.5", "HISS": "over 2.5"}, "Marcus's_barrier_eV": {"HSE06": "over 2.5", "DD-r²SCAN": "over 2.5", "HISS": "over 2.5"}, "emitted_light_eV": {"HSE06": 3.92, "DD-r²SCAN": 4.71, "HISS": 4.41}, "its_width_at_0_K_eV": {"HSE06": 0.62, "DD-r²SCAN": 0.65, "HISS": 0.65}, "absorbed_light_that_frees_the_carrier_eV": {"DD-r²SCAN": 7.68}, "doubts_on_the_cross_section": "In HSE06 the capture releases over three times its relaxation energy, where one vibration gives far too little, and other routes usually take over. The coupling along the line is very weak, as it is where symmetry forbids it, so other vibrations, or a band just past the edge, may carry the capture. An attractive centre often captures much faster through its hydrogen-like states.", "direct_multiphonon_cross_section_at_300_K_cm²": {"HSE06": "under 1e-24", "DD-r²SCAN": "under 1e-24", "HISS": "under 1e-24"}, "in_HSE06": {"coupling_eV_per_u½Å": 0.0027, "coupling_taken_at": "Ti_Ge(+1)", "Sommerfeld_factor_at_300_K": 18.0}}, "hole_capture": {"reaction": "Ti_Ge(0) + h⁺ → Ti_Ge(+1)", "centre": "neutral", "energy_released_eV": {"HSE06": 0.26, "DD-r²SCAN": 1.49, "HISS": 0.86}, "barrier_rests_on_an_extended_curve_in": "HSE06, DD-r²SCAN and HISS", "barrier_on_the_curves_eV": {"DD-r²SCAN": 0.0, "HISS": 0.06}, "Marcus's_barrier_eV": {"HSE06": 0.19, "DD-r²SCAN": 0.0, "HISS": 0.06}, "emitted_light_eV": {"DD-r²SCAN": 0.15}, "absorbed_light_that_frees_the_carrier_eV": {"HSE06": 1.66, "DD-r²SCAN": 3.12, "HISS": 2.5}, "doubts_on_the_cross_section": "A value over 4.2e-15 cm² passes what s-wave scattering allows at 300 K, so it only shows that the capture is very fast.", "direct_multiphonon_cross_section_at_300_K_cm²": {"HSE06": 1.3e-17, "DD-r²SCAN": 6e-15, "HISS": 7.8e-16}, "its_range_among_the_hybrids_in_decades": 2.7, "in_HSE06": {"coupling_eV_per_u½Å": 0.012, "coupling_taken_at": "Ti_Ge(+1)", "Sommerfeld_factor_at_300_K": 1.0, "coefficient_at_300_K_cm³_per_s": 4.7e-11, "cross_section_cm²": {"150 K": 1.4e-18, "450 K": 4.2e-17}, "its_activation_energy_near_300_K_eV": 0.08}}, "agreement_between_methods": {"the_level_lies": {"in the gap's lower half": "HSE06, DD-r²SCAN and HISS"}, "the_lower_barrier_on_the_curves_is": {"the hole's": "HSE06, DD-r²SCAN and HISS"}, "the_electron's_capture_is": {"inverted": "HSE06, DD-r²SCAN and HISS"}, "the_hole's_capture_is": {"not inverted": "HSE06 and HISS", "inverted": "DD-r²SCAN"}, "range_of_λ_among_the_hybrids_as_percent_of_its_mean": 19}, "atoms_in_HSE06": {"orbital_that_takes_the_carrier": "By Löwdin's projections at x = 0.5 and one k-point, which can make like atoms differ, it has 64% on O4 (mostly p) and 11% on O3 (mostly p), and 3% on the half of the atoms that is furthest from the defect.", "bonds_and_near_distances_that_change_most_Å_from_+1_to_0": ["O4–Ti1 1.990 → 1.797", "Ge2–O4 1.855 → 1.728", "O1–Ti1 1.757 → 1.794", "O2–Ti1 1.758 → 1.794", "O3–Ti1 1.762 → 1.797", "Ge1–O3 1.762 → 1.728"], "columns": "atom | place at x = 0, in Å from the defect's middle | move to x = 1, in Å | moments at x = 0 and 1, in μB | Bader charges likewise", "nearest_atoms": ["Ti1 | 0.00 0.00 0.00 | -0.07 -0.08 -0.10 | -0.02 0.00 | 2.37 2.38", "O1 | 1.56 0.17 -0.80 | 0.05 -0.04 0.10 | 0.03 0.00 | -1.20 -1.24", "O2 | -0.70 1.51 0.56 | -0.03 -0.03 -0.07 | 0.00 0.00 | -1.20 -1.24", "O3 | -0.17 -1.26 1.22 | -0.01 0.03 0.06 | 0.06 0.00 | -1.17 -1.24", "O4 | -1.07 -0.79 -1.48 | 0.06 0.05 0.00 | 0.83 0.00 | -0.72 -1.24", "Ge1 | 0.83 -2.58 1.83 | -0.03 0.05 0.00 | 0.00 0.00 | 2.59 2.59", "Ge2 | -2.81 -0.53 -2.08 | 0.17 -0.02 0.05 | 0.02 0.00 | 2.57 2.59"]}, "curves_in_HSE06": {"columns": "x | Q in u½Å | the cell's energy in eV above its own minimum, of Ti_Ge(+1) | of Ti_Ge(0). Brackets mark a point that the curve leaves out, as one charge's electrons are changing their state there or before it, and a dash one that wasn't obtained.", "points": ["-2.06 | -5.24 | 2.584 | 7.298", "-1.47 | -3.73 | 1.379 | 5.194", "-0.93 | -2.36 | 0.583 | 3.477", "-0.45 | -1.13 | 0.139 | 2.126", "0.00 | 0.00 | 0.000 | 1.105", "0.25 | 0.63 | 0.045 | 0.652", "0.50 | 1.27 | 0.170 | 0.304", "0.75 | 1.90 | (0.333) | 0.080", "1.00 | 2.54 | (0.436) | 0.000", "1.34 | 3.39 | (0.610) | 0.161", "1.64 | 4.16 | – | 0.623", "1.94 | 4.92 | – | 1.424", "2.23 | 5.67 | – | 2.626"]}, "host_crystal": {"primitive_cell_Å": ["4.9873 0.0000 0.0000", "-2.4936 4.3191 0.0000", "0.0000 0.0000 5.6746"], "supercell_matrix": [[0, 1, -2], [2, -1, 0], [-3, -2, 0]], "nearest_image_Å": 12.4, "means_over_directions_in_r²SCAN": {"optical_permittivity": 2.95, "static_permittivity": 5.92, "mean_longitudinal_optical_phonon_meV": 88}, "masses_of_one_band_and_valley_in_HSE06": {"electron": {"density_of_states": 0.41, "harmonic_mean": 0.41}, "hole": {"density_of_states": 10.0, "harmonic_mean": 4.3}}}, "notes_on_the_results": {"notes_with_values_in_HSE06_unless_they_name_another_method": ["The search for starts, in HSE06 or r²SCAN, met a state well under its own lowest Ti_Ge(+1), at this charge or another, in which the host had rearranged further or another defect had formed. That state wasn't taken as a start.", "In DD-r²SCAN and HISS the carrier changes its orbital on the defect between the minima. The curves keep to one orbital, so barriers beyond that change are less sure.", "In r²SCAN a carrier spread over the cell on relaxing, so there are no values."]}, "run_times": ["HSE06 relaxation and search for lower electronic states in our DFT code, 3 runs (126 atoms): 17 to 32 s each on one H100.", "HSE06 in our DFT code: both charges' relaxations, the points of both curves, and the searches for lower electronic states (126 atoms): 172 s on one H100.", "HSE06 relaxation of the perfect supercell, and band edges in the primitive cell, in our DFT code (126 atoms): 12 s on one H100.", "HSE06 electron–phonon couplings with the band edges in our DFT code (126 atoms): 86 s on one H100.", "DD-r²SCAN in our DFT code: both charges' relaxations, the points of both curves, and the searches for lower electronic states (126 atoms): 267 s on one H100.", "DD-r²SCAN relaxation of the perfect supercell, and band edges in the primitive cell, in our DFT code (126 atoms): 15 s on one H100.", "HISS in our DFT code: both charges' relaxations, the points of both curves, and the searches for lower electronic states (126 atoms): 206 s on one H100.", "HISS relaxation of the perfect supercell, and band edges in the primitive cell, in our DFT code (126 atoms): 29 s on one H100.", "r²SCAN in our DFT code: both charges' relaxations, the points of both curves, and the searches for lower electronic states (126 atoms): 583 s on 32 vCPUs (Intel Xeon 6975P-C).", "r²SCAN relaxation of the perfect supercell, and band edges in the primitive cell, in our DFT code (126 atoms): 13 s on 32 vCPUs (AMD EPYC)."]}